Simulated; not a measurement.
{"formula": "Ti5FeSb2", "space_group": "I4/mcm", "property": "Bader charges", "method": {"name": "r²SCAN, with Bader's analysis of the density", "program": "our DFT code", "known_error": "In our tests on over 100 crystals, our DFT code's and VASP's mean charges of an element differed by 0.01 e in the median, and by about 0.3 e at most, in perchlorates, where our DFT code's match a calculation with all the electrons."}, "notes": ["Sites are numbered by element in the order of the structure's list, and are given only where an element's atoms differ by 0.05 e or more.", "A Bader charge is not an oxidation state: in a salt it's usually smaller, and in an alloy it also counts how the atoms share the space.", "Our own script averages the atoms' charges, and gives any maximum of the density on a bond between two like atoms of a non-metal or metalloid to those atoms.", "Electrons between the atoms, as in an electride, count as an atom's unless the density has a maximum there.", "The values leave out spin–orbit coupling.", "The remaining notes are on the crystal's structure and ground state.", "r²SCAN puts the magnetic metals Cr, Fe and Co too low in energy beside many of their compounds, so one that has been made can seem unstable, most of all where that element is among its competing phases.", "r²SCAN can give a metal moments that are too large, or that the real one lacks, and can choose the wrong order."], "caution": "The crystal's structure or ground state is in some doubt; see the notes after the results.", "structure": {"cell": {"a": 10.438, "c": 5.104}, "sites": [["Ti", "4b", 0, 0.5, 0.25], ["Ti", "16k", 0.0725, 0.2064, 0], ["Fe", "4a", 0, 0, 0.25], ["Sb", "8h", 0.1636, 0.6636, 0]], "relaxed_in": "r²SCAN", "starting_structure": "a calculated one from the Materials Project"}, "values": {"mean_charges_e": {"Ti": 1.02, "Fe": -1.63, "Sb": -1.73}, "charges_of_unlike_sites_e": {"Ti1": 0.8, "Ti2": 1.07}, "mean_basin_volumes_Å3": {"Ti": 12.4, "Fe": 19.2, "Sb": 28.9}}, "ground_state": {"method": "r²SCAN", "program": "our DFT code", "energy_above_hull_meV_per_atom": 31, "magnetic_order": "ferromagnetic", "kind_of_order_is_decided_in_this_method": false}, "notes_on_the_results": {"notes": ["The remaining notes are on the crystal's structure and ground state.", "The magnetic order is undecided, since the lowest states are too close to rank with confidence."]}, "run_times": {"this_property": ["Our DFT code, r²SCAN single point with Bader charges (16 atoms, 320 k-points, spin-polarised): 54 s on 16 vCPUs (AMD EPYC)."]}}